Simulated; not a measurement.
{"formula": "GaAlSe3", "space_group": "Cc", "property": "infrared spectrum", "method": {"name": "r²SCAN+rVV10, from the harmonic vibrations at Γ and the Born charges, with the response to a field in r²SCAN", "program": "dft", "known_error": "In our tests of r²SCAN on 200 measured infrared and Raman lines of 41 crystals, half of the frequencies were within 1.6% and nine in ten within 7%, soft ones worst, but no intensity was compared with a measurement."}, "notes": ["By symmetry, the optical modes are 13A′ + 14A″, seen in both Raman and infrared spectra.", "Only a few kinds of bond are examined in naming a mode's motion, so it may also stretch others.", "The lines are at their harmonic, transverse frequencies. Stability away from Γ wasn't calculated. Intensities are areas, averaged over directions and for a mole of the formula as it's written. A relative one has the largest as 100. Brackets give the direction of the field that is absorbed. Only the main shares of the kinetic energy are given.", "The remaining notes are on the crystal's structure and ground state.", "The gap in r²SCAN+rVV10 is typically 20 to 30% too narrow, by our tests."], "caution": "Some of these results are doubtful; see the notes after them.", "values": {"infrared_active_lines": 27, "strongest_line_cm-1": 407, "its_intensity_km_per_mol": 255, "total_intensity_km_per_mol": 1399, "highest_polar_longitudinal_frequency_cm-1": 430, "lines": [{"frequency_cm-1": 59, "symmetry": "A″ (∥ b)", "relative_intensity": 0, "raman_active": true, "kinetic_energy": "Se 72%, Ga 23%"}, {"frequency_cm-1": 60, "symmetry": "A′ (⊥ b)", "relative_intensity": 2, "raman_active": true, "kinetic_energy": "Se 74%, Ga 21%"}, {"frequency_cm-1": 72, "symmetry": "A″ (∥ b)", "relative_intensity": 1, "raman_active": true, "kinetic_energy": "Se 88%"}, {"frequency_cm-1": 82, "symmetry": "A′ (⊥ b)", "relative_intensity": 5, "raman_active": true, "kinetic_energy": "Se 72%, Ga 27%"}, {"frequency_cm-1": 96, "symmetry": "A′ (⊥ b)", "relative_intensity": 4, "raman_active": true, "kinetic_energy": "Se 67%, Ga 24%"}, {"frequency_cm-1": 98, "symmetry": "A″ (∥ b)", "relative_intensity": 0, "raman_active": true, "kinetic_energy": "Se 68%, Ga 28%"}, {"frequency_cm-1": 107, "symmetry": "A″ (∥ b)", "relative_intensity": 2, "raman_active": true, "kinetic_energy": "Se 81%, Ga 16%"}, {"frequency_cm-1": 114, "symmetry": "A′ (⊥ b)", "relative_intensity": 0, "raman_active": true, "kinetic_energy": "Se 82%"}, {"frequency_cm-1": 128, "symmetry": "A″ (∥ b)", "relative_intensity": 3, "raman_active": true, "kinetic_energy": "Se 68%, Ga 21%"}, {"frequency_cm-1": 133, "symmetry": "A′ (⊥ b)", "relative_intensity": 1, "raman_active": true, "kinetic_energy": "Se 73%"}, {"frequency_cm-1": 134, "symmetry": "A″ (∥ b)", "relative_intensity": 0, "raman_active": true, "kinetic_energy": "Se 74%, Ga 17%"}, {"frequency_cm-1": 158, "symmetry": "A′ (⊥ b)", "relative_intensity": 1, "raman_active": true, "kinetic_energy": "Se 92%"}, {"frequency_cm-1": 194, "symmetry": "A″ (∥ b)", "relative_intensity": 3, "raman_active": true, "kinetic_energy": "Se 96%", "motion": "stretches Ga–Se"}, {"frequency_cm-1": 201, "symmetry": "A′ (⊥ b)", "relative_intensity": 0, "raman_active": true, "kinetic_energy": "Se 96%"}, {"frequency_cm-1": 201, "symmetry": "A″ (∥ b)", "relative_intensity": 0, "raman_active": true, "kinetic_energy": "Se 83%, Ga 17%"}, {"frequency_cm-1": 217, "symmetry": "A′ (⊥ b)", "relative_intensity": 56, "raman_active": true, "kinetic_energy": "Se 57%, Ga 43%", "motion": "stretches Ga–Se"}, {"frequency_cm-1": 222, "symmetry": "A″ (∥ b)", "relative_intensity": 5, "raman_active": true, "kinetic_energy": "Se 54%, Ga 46%", "motion": "stretches Ga–Se"}, {"frequency_cm-1": 229, "symmetry": "A″ (∥ b)", "relative_intensity": 8, "raman_active": true, "kinetic_energy": "Se 54%, Ga 45%", "motion": "stretches Ga–Se"}, {"frequency_cm-1": 234, "symmetry": "A′ (⊥ b)", "relative_intensity": 37, "raman_active": true, "kinetic_energy": "Ga 54%, Se 45%", "motion": "stretches Ga–Se"}, {"frequency_cm-1": 273, "symmetry": "A″ (∥ b)", "relative_intensity": 44, "raman_active": true, "kinetic_energy": "Ga 55%, Se 44%", "motion": "stretches Ga–Se"}, {"frequency_cm-1": 278, "symmetry": "A′ (⊥ b)", "relative_intensity": 42, "raman_active": true, "kinetic_energy": "Ga 57%, Se 43%", "motion": "stretches Ga–Se"}, {"frequency_cm-1": 307, "symmetry": "A′ (⊥ b)", "relative_intensity": 88, "raman_active": true, "kinetic_energy": "Al 74%, Se 26%", "motion": "stretches Al–Se"}, {"frequency_cm-1": 327, "symmetry": "A″ (∥ b)", "relative_intensity": 45, "raman_active": true, "kinetic_energy": "Al 81%, Se 17%", "motion": "stretches Al–Se"}, {"frequency_cm-1": 328, "symmetry": "A′ (⊥ b)", "relative_intensity": 32, "raman_active": true, "kinetic_energy": "Al 82%, Se 16%", "motion": "stretches Al–Se"}, {"frequency_cm-1": 344, "symmetry": "A″ (∥ b)", "relative_intensity": 61, "raman_active": true, "kinetic_energy": "Al 87%", "motion": "stretches Al–Se"}, {"frequency_cm-1": 404, "symmetry": "A″ (∥ b)", "relative_intensity": 3, "raman_active": true, "kinetic_energy": "Al 82%, Se 17%", "motion": "stretches Al–Se"}, {"frequency_cm-1": 407, "symmetry": "A′ (⊥ b)", "relative_intensity": 100, "raman_active": true, "kinetic_energy": "Al 83%, Se 16%", "motion": "stretches Al–Se"}]}, "structure": {"cell": {"a": 6.671, "b": 11.716, "c": 6.65, "beta": 108.49}, "sites": [["Ga", "4a", 0, 0.2474, 0], ["Al", "4a", 0.0306, 0.4149, 0.5039], ["Se", "4a", 0.3705, 0.0779, 0.6206], ["Se", "4a", 0.3886, 0.2572, 0.1124], ["Se", "4a", 0.3965, 0.4163, 0.6419]], "relaxed_in": "r²SCAN+rVV10", "starting_structure": "a calculated one, made by putting other elements into a structure from the Materials Project or the Crystallography Open Database and relaxing it with the learned potential PET-OMat"}, "ground_state": {"method": "r²SCAN+rVV10", "program": "dft", "energy_above_hull_meV_per_atom": 5, "magnetic_order": "none"}, "notes_on_the_results": {"notes": ["The second strongest line, at 307 cm⁻¹, is 88% as strong as the strongest, so a small error could make them change places.", "The Born charges, as means over directions and each element's atoms, are 2.61 for Ga, 2.53 for Al and −1.71 for Se. A line's dipole needn't follow from the mean Born charges, since their principal values run from −2.40 to −0.74 for Se."]}, "run_times": {"this_property": ["r²SCAN+rVV10 finite-difference Γ-point phonons with their ground state (10 atoms, 4×4×4 k-mesh): 1.7 min on 16 vCPUs (AMD EPYC).", "r²SCAN DFPT permittivity and Born charges with their ground state (10 atoms, 4×4×4 k-mesh, further k-points of its own for the field's response): 48 s on 16 vCPUs (AMD EPYC).", "Together these used 39 vCPU-minutes."]}}